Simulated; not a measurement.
{"formula": "Ho3Co2Ge3", "space_group": "Cmcm", "property": "magnetic ground state among collinear orders", "method": {"name": "r²SCAN", "program": "our DFT code", "known_error": "On metals of V to Ni other than oxides and halides in our tests, it told rightly whether a magnet has a net moment or is an antiferromagnet in 82 of 96, made strong magnets' net moments 14% too large on average, and gave moments to 13 of 22 that have no magnetic order. Its competing phases and elements may have used one too. Put on one zero, their energies agreed within 0.13 meV per atom in nine of ten, but about one magnetic run in fifty ended in another state."}, "notes": ["The moments are spins alone, and a site's is that within a sphere whose radius is about 0.4 of its atom's shortest bond.", "A label such as Ho1 counts that element's sites, in the structure's order.", "Ho is calculated as trivalent, with its 4f electrons held in the core, so their moment and levels are left out. Its PAW file is pslibrary's, regenerated with an added f projector that was set by agreement with VASP.", "r²SCAN can give a metal moments that are too large, or that the real one lacks, and can choose the wrong order."], "caution": "Some of these results are doubtful; see the notes after them.", "structure": {"cell": {"a": 4.17, "b": 10.366, "c": 13.812}, "sites": [["Ho", "4c", 0, 0.1371, 0.25], ["Ho", "8f", 0, 0.4156, 0.1097], ["Co", "8f", 0, 0.2904, 0.5871], ["Ge", "4c", 0, 0.8343, 0.25], ["Ge", "8f", 0, 0.1207, 0.0412]], "relaxed_in": "r²SCAN", "starting_structure": "a calculated one from the Open Quantum Materials Database"}, "values": {"magnetic_order_without_4f_moments": "antiferromagnetic", "kind_of_order_is_decided_in_this_method": true, "net_moment_without_4f_moments_μB_per_formula_unit": 0.0, "site_moments_without_4f_moments_μB": {"Ho1": [0.06, -0.06], "Co": [1.26, -1.26]}, "list_of_orders": [{"order": "the ground state's order (spins opposed in none of the Co–Co pairs at 3.28 Å, none at 4.52 Å and all at 4.97 Å)", "energy_meV_per_magnetic_atom": -6.9}, {"order": "parallel spins", "energy_meV_per_magnetic_atom": 0}, {"order": "spins opposed in none of the Co–Co pairs at 3.28 Å, all at 4.52 Å and all at 4.97 Å", "energy_meV_per_magnetic_atom": 23}, {"order": "spins opposed in none of the Co–Co pairs at 3.28 Å, all at 4.52 Å and none at 4.97 Å", "energy_meV_per_magnetic_atom": 33}, {"order": "spins opposed in all of the Co–Co pairs at 3.28 Å, none at 4.52 Å and all at 4.97 Å", "energy_meV_per_magnetic_atom": 45}]}, "ground_state": {"method": "r²SCAN", "program": "our DFT code", "energy_above_hull_meV_per_atom": 0}, "notes_on_the_results": {"notes": ["By their coarse meshes of k-points, the list's energies can be several meV off.", "Spins are parallel out to 4.50 Å, and opposed in all of the Co–Co pairs at 4.97 Å and in all at 5.59 Å.", "This is the lowest state found from 15 collinear starts. The list's distances and energies, per Co, are from rougher runs with fewer k-points, on the structure relaxed from parallel spins. With the two compared states relaxed and with the full k-points, this state lies 6.8 meV per Co below parallel spins. The list leaves out further states, from +37 up."]}}